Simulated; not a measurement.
{"formula": "Ca4ZnFe3Si8O24", "space_group": "P2", "property": "relaxed structure and formation energy", "method": {"name": "r²SCAN+U (U = 2.5 eV on Fe)", "program": "dft", "known_error": "On oxides and halides with a U in our tests, it missed measured formation enthalpies by 0.03 eV per atom and volumes by 1% on average. Its competing phases and elements may have used any of our builds. Put on one zero, their energies agreed within 0.13 meV per atom in nine of ten, but about one magnetic run in fifty ended in another state."}, "notes": ["A learned potential took the relaxation's first steps, and DFT finished it. No distortion of lower symmetry was looked for, except any that an order of spins or orbitals brings, so the crystal may be unstable against one.", "The hull is built from a list of measured and predicted phases of these elements, in the same method. Most of those were relaxed by a learned potential and then loosely by DFT, which in a few left the potential's cell as it was.", "The energies of the metals with a U, and of O₂, F₂ and Cl₂, each have a shift that is fitted to measured formation enthalpies.", "A label such as Ca1 counts that element's sites, in the structure's order.", "Our list of phases has no other structure of this formula, so none was compared.", "The relaxed crystal is itself among the listed phases, one from the Materials Project.", "In our tests on oxides, the gap in r²SCAN with a U missed measured ones by 0.5 eV on average, and was about as often too wide as too narrow.", "r²SCAN+U can choose the wrong magnetic order, or give one to a crystal that really has none."], "caution": "Some of these results are doubtful; see the notes after them.", "structure": {"cell": {"a": 5.258, "b": 9.012, "c": 9.837, "beta": 104.99}, "sites": [["Ca", "1a", 0, 0, 0], ["Ca", "1b", 0, 0.4975, 0.5], ["Ca", "1c", 0.5, 0.5982, 0], ["Ca", "1d", 0.5, 0.0982, 0.5], ["Zn", "1a", 0, 0.3917, 0], ["Fe", "1b", 0, 0.8892, 0.5], ["Fe", "1c", 0.5, 0.2059, 0], ["Fe", "1d", 0.5, 0.7064, 0.5], ["Si", "2e", 0.0144, 0.7035, 0.2115], ["Si", "2e", 0.0182, 0.2064, 0.7127], ["Si", "2e", 0.4802, 0.3909, 0.2869], ["Si", "2e", 0.4855, 0.8892, 0.7884], ["O", "2e", 0.0729, 0.0522, 0.363], ["O", "2e", 0.0766, 0.5487, 0.8631], ["O", "2e", 0.0952, 0.706, 0.3802], ["O", "2e", 0.0971, 0.2095, 0.8813], ["O", "2e", 0.2425, 0.3185, 0.3505], ["O", "2e", 0.2472, 0.8153, 0.8505], ["O", "2e", 0.253, 0.7774, 0.1495], ["O", "2e", 0.2591, 0.2785, 0.6513], ["O", "2e", 0.3955, 0.3891, 0.1177], ["O", "2e", 0.4048, 0.889, 0.6197], ["O", "2e", 0.4253, 0.0434, 0.1359], ["O", "2e", 0.4268, 0.5447, 0.6375]], "relaxed_in": "r²SCAN+U (U = 2.5 eV on Fe)", "before_relaxation": {"source": "a calculated one from the Materials Project", "space_group": "P2", "cell": {"a": 5.24, "b": 8.979, "c": 9.84, "beta": 104.68}, "sites": [["Ca", "1a", 0, 0, 0], ["Ca", "1b", 0, 0.4977, 0.5], ["Ca", "1c", 0.5, 0.6001, 0], ["Ca", "1d", 0.5, 0.0997, 0.5], ["Zn", "1a", 0, 0.3916, 0], ["Fe", "1b", 0, 0.8875, 0.5], ["Fe", "1c", 0.5, 0.2064, 0], ["Fe", "1d", 0.5, 0.7098, 0.5], ["Si", "2e", 0.0167, 0.7042, 0.2116], ["Si", "2e", 0.0196, 0.2062, 0.7126], ["Si", "2e", 0.4794, 0.3924, 0.2868], ["Si", "2e", 0.4831, 0.8908, 0.7882], ["O", "2e", 0.0709, 0.0512, 0.3632], ["O", "2e", 0.0757, 0.549, 0.8626], ["O", "2e", 0.0961, 0.7072, 0.3801], ["O", "2e", 0.0983, 0.2098, 0.881], ["O", "2e", 0.2406, 0.3192, 0.3503], ["O", "2e", 0.2434, 0.8175, 0.8506], ["O", "2e", 0.2567, 0.7776, 0.1494], ["O", "2e", 0.2606, 0.2792, 0.6508], ["O", "2e", 0.3969, 0.3896, 0.1179], ["O", "2e", 0.4041, 0.8898, 0.6198], ["O", "2e", 0.427, 0.0455, 0.1361], ["O", "2e", 0.429, 0.5471, 0.6373]]}}, "values": {"formation_energy_eV_per_atom": -2.937, "energy_above_hull_meV_per_atom": 3, "band_gap_eV": 3.01, "density_g_per_cm3": 3.69, "volume_Å3_per_atom": 11.26, "magnetic_order": "ferrimagnetic", "kind_of_order_is_decided_in_this_method": false, "net_moment_μB_per_formula_unit": 4.0, "dimensions_of_bonding": 3, "is_polar": true, "nearest_neighbours_Å": {"Si–O": 1.59, "Zn–O": 2.06, "Fe–O": 2.09, "Ca–O": 2.32}, "neighbours": {"Ca1, Ca2 and Ca4": "8 O (4 at 2.32 to 2.34 and 4 at 2.63 to 2.76 Å)", "Ca3": "8 O at 2.33 to 2.73 Å", "Zn": "6 O (2 at 2.06, 2 at 2.10 and 2 at 2.15 Å) [ZnO₆ octahedron, angles 80 to 93°]", "Fe1, Fe2 and Fe3": "6 O at 2.09 to 2.17 Å [FeO₆ octahedron, angles 80 to 94°]", "Si1, Si2, Si3 and Si4": "4 O at 1.59 to 1.69 Å [SiO₄ tetrahedron, angles 103 to 118°]", "O1, O11 and O12": "1 Si at 1.59 Å, 1 Fe at 2.09 Å and 1 Ca at 2.32 to 2.34 Å", "O2": "1 Si at 1.59 Å, 1 Zn at 2.06 Å (Si–O–Zn 145°) and 1 Ca at 2.33 Å", "O3 and O10": "1 Si at 1.60 Å, 2 Fe at 2.15 to 2.16 Å and 1 Ca at 2.34 Å", "O4 and O9": "1 Si at 1.60 to 1.61 Å, 1 Fe at 2.14 to 2.17 Å, 1 Zn at 2.10 to 2.15 Å and 1 Ca at 2.34 to 2.35 Å", "O5, O6, O7 and O8": "2 Si at 1.67 to 1.69 Å (135 to 137° apart) and 2 Ca at 2.60 to 2.76 Å"}, "shortest_distances_of_other_pairs_Å": {"Fe–Fe": 3.1, "Ca–Si": 3.1, "Si–Si": 3.11, "Zn–Fe": 3.12, "Ca–Fe": 3.22, "Ca–Zn": 3.22, "Zn–Si": 3.26, "Fe–Si": 3.27}, "lowest_mixture_of_other_formulas": [{"formula": "CaFeSi2O6", "space_group": "C2/c", "share_of_atoms": 0.75, "formation_energy_eV_per_atom": -2.93, "structure_is_from": "the Materials Project"}, {"formula": "CaSiO3", "space_group": "P-1", "share_of_atoms": 0.125, "formation_energy_eV_per_atom": -3.365, "structure_is_from": "the Materials Project"}, {"formula": "Zn2SiO4", "space_group": "R-3", "share_of_atoms": 0.087, "formation_energy_eV_per_atom": -2.347, "structure_is_from": "the Materials Project"}, {"formula": "SiO2", "space_group": "P3_221", "share_of_atoms": 0.037, "formation_energy_eV_per_atom": -3.12, "structure_is_from": "the Materials Project"}], "energy_above_that_mixture_meV_per_atom": 3}, "notes_on_the_results": {"notes": ["Through its 8 O, Ca1 shares edges with 2 Ca, 1 Zn, 2 Fe and 4 Si, and corners with 4 Si. Through their 8 O, Ca2 and Ca4 each share edges with 2 Ca, 3 Fe and 4 Si, and corners with 4 Si. Through its 8 O, Ca3 shares edges with 2 Ca, 2 Zn, 1 Fe and 4 Si, and corners with 4 Si. Through its 6 O, Zn shares edges with 3 Ca and 2 Fe, and corners with 6 Si. Through their 6 O, Fe1 and Fe3 each share edges with 3 Ca and 2 Fe, and corners with 6 Si. Through its 6 O, Fe2 shares edges with 3 Ca and 2 Zn, and corners with 6 Si. Through their 4 O, Si1 to Si3 each share edges with 2 Ca, and corners with 2 Ca, 1 Zn, 2 Fe and 2 Si (Si–O–Si 135 to 137°). Through its 4 O, Si4 shares edges with 2 Ca, and corners with 2 Ca, 3 Fe and 2 Si (Si–O–Si 136 to 137°).", "The formation energy is relative to fcc Ca, hcp Zn, Fe's fitted energy, diamond Si and O₂'s fitted energy.", "The magnetic order is undecided, since the lowest states are too close to rank with confidence.", "Occupations of the d shells' natural orbitals, out of 1 for each spin, with U = 2.5 eV on Fe: Fe1, majority 1.00 × 3, 0.99 × 2 and minority 0.99, 0.10, 0.09, 0.03 × 2; Fe2, majority 1.00 × 3, 0.99 × 2 and minority 0.99, 0.10, 0.09, 0.03 × 2; Fe3, majority 1.00 × 3, 0.99 × 2 and minority 0.99, 0.10, 0.09, 0.03 × 2.", "The electrons with a U may settle in several states, and this is the lowest that a search found in this cell.", "Whether the band gap is direct is left open, since the calculated cell is nearly 2 copies of a smaller one, whose bands it folds together."]}, "run_times": {"relaxation_and_ground_state": ["The learned potential PET-OMat, first guess at the structure, which DFT may not use (40 atoms): 24 s on 4 vCPUs (AMD EPYC).", "r²SCAN+U single point, 26 runs (spin-polarised): from 15 s (40 atoms, 24 k-points, light settings) to 1.8 min (80 atoms, 42 k-points) on 16 vCPUs (AMD EPYC), summing to 17 min.", "r²SCAN+U single point, 3 runs (40 atoms, light settings): from 34 s (24 k-points) to 39 s (12 k-points, spin-polarised) on 4 vCPUs (AMD EPYC), summing to 1.8 min.", "r²SCAN+U search for the lowest filling of the orbitals, 2 runs (40 atoms, 6 k-points, spin-polarised, light settings): 55 s to 5.3 min each on 4 vCPUs (AMD EPYC).", "r²SCAN+U relaxation (40 atoms, 24 k-points, spin-polarised, 6 steps): 61 s on 16 vCPUs (AMD EPYC).", "r²SCAN+U single point with band energies, 2 runs (40 atoms, 84 k-points, spin-polarised): 66 s (bands at 25 k-points) and 2.6 min (bands at 82 k-points) on 16 vCPUs (AMD EPYC).", "Together these used 6.3 vCPU-hours."]}}